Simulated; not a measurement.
{"formula": "PbSnV2O8", "space_group": "C2/m", "property": "electric field gradients and quadrupole couplings", "method": {"name": "r²SCAN", "program": "dft", "known_error": "In our tests on 74 crystals, 83 quadrupole couplings of various elements lay typically 10% from the measured ones, and within 25% four times in five, though small ones can be far off."}, "notes": ["The gradients are for atoms at rest. Vzz is the tensor's principal value of largest size. A coupling is the size of eQVzz/h, for the isotope's tabulated quadrupole moment Q (Stone, IAEA, INDC(NDS)-0833, 2021). A site's number counts its element's sites in the structure's order.", "Spin–orbit coupling is left out, which can move the gradients at and beside Pb and Sn. In our tests it moved some heavy elements' by next to nothing, and Bi's in Bi₂Se₃ by over half.", "We haven't compared a gradient at Pb with measurement, so the known error doesn't cover it.", "The remaining notes are on the crystal's structure and ground state.", "In our tests on thirteen oxides of pentavalent V, the gap in r²SCAN was from 13% narrower than the measured one to 30% wider, and more often wider."], "caution": "Some of these results are doubtful; see the notes after them.", "values": {"sites": {"Pb": {"Vzz_1e21_V_per_m2": -17.7, "asymmetry": 0.9}, "Sn": {"Vzz_1e21_V_per_m2": 2.01, "asymmetry": 0.86}, "V": {"Vzz_1e21_V_per_m2": 1.49, "asymmetry": 0.45, "Vzz_axis": "at 77° to its shortest bond (to O)", "isotope": "51V", "quadrupole_coupling_size_MHz": 1.87, "highest_NQR_line_MHz": 0.393}, "O1": {"Vzz_1e21_V_per_m2": 5.1, "asymmetry": 0.07, "isotope": "17O", "quadrupole_coupling_size_MHz": 3.16, "highest_NQR_line_MHz": 0.946}, "O2": {"Vzz_1e21_V_per_m2": 1.15, "asymmetry": 0.6, "isotope": "17O", "quadrupole_coupling_size_MHz": 0.709, "highest_NQR_line_MHz": 0.2}, "O3": {"Vzz_1e21_V_per_m2": 5.61, "asymmetry": 0.5, "isotope": "17O", "quadrupole_coupling_size_MHz": 3.47, "highest_NQR_line_MHz": 0.998}}}, "structure": {"cell": {"a": 8.655, "b": 5.725, "c": 7.328, "beta": 91.18}, "sites": [["Pb", "2a", 0, 0, 0], ["Sn", "2c", 0, 0, 0.5], ["V", "4i", 0.3656, 0, 0.7208], ["O", "4i", 0.2322, 0, 0.5496], ["O", "4i", 0.2869, 0, 0.923], ["O", "8j", 0.0225, 0.2438, 0.2957]], "relaxed_in": "r²SCAN", "starting_structure": "a calculated one from the Open Quantum Materials Database"}, "ground_state": {"method": "r²SCAN", "program": "dft", "energy_above_hull_meV_per_atom": 0, "magnetic_order": "none"}, "notes_on_the_results": {"notes": ["By Löwdin's projections, V's d orbitals hold 3.25 electrons, and dxy + dx²−y² − (dxz + dyz)/2 − dz² is +0.05, with z along the axis of Vzz. These counts move charge from anions to cations, so they compare only between sites with like neighbours, and to about 0.03 electron. A positive imbalance makes Vzz more positive, but uneven p orbitals, which aren't counted, often outweigh it.", "Where the asymmetry is near 1, Vzz's sign and axis say little."]}, "run_times": {"this_property": ["r²SCAN single point with electric field gradients (12 atoms, 245 k-points): 11 s on 4 vCPUs (AMD EPYC).", "r²SCAN single point (12 atoms, 245 k-points): 19 s on 4 vCPUs (AMD EPYC).", "Together these used 2.0 vCPU-minutes."]}}